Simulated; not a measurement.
{"formula": "MgBeSe2", "space_group": "I-42d", "property": "infrared spectrum", "method": {"name": "r²SCAN, from the harmonic vibrations at Γ and the Born charges", "program": "dft", "known_error": "In our tests of r²SCAN on 200 measured infrared and Raman lines of 41 crystals, half of the frequencies were within 1.6% and nine in ten within 7%, soft ones worst, but no intensity was compared with a measurement."}, "notes": ["By symmetry, the optical modes are A1 + 3B1, seen in Raman spectra alone; 3B2 + 6E, seen in both Raman and infrared spectra; and 2A2, seen in neither.", "Only a few kinds of bond are examined in naming a mode's motion, so it may also stretch others.", "The lines are at their harmonic, transverse frequencies. Stability away from Γ wasn't calculated. Intensities are areas, averaged over directions and for a mole of the formula as it's written. A relative one has the largest as 100, and is null where symmetry forbids the line. Brackets give the direction of the field that is absorbed. Only the main shares of the kinetic energy are given.", "The remaining notes are on the crystal's structure and ground state.", "The gap in r²SCAN is typically 20 to 30% too narrow, by our tests."], "caution": "Some of these results are doubtful; see the notes after them.", "structure": {"cell": {"a": 5.644, "c": 10.715}, "sites": [["Mg", "4a", 0, 0, 0], ["Be", "4b", 0, 0, 0.5], ["Se", "8d", 0.2962, 0.25, 0.125]], "relaxed_in": "r²SCAN", "starting_structure": "a calculated one from the Alexandria database"}, "values": {"infrared_active_lines": 9, "strongest_line_cm-1": 422, "its_intensity_km_per_mol": 467, "total_intensity_km_per_mol": 1709, "highest_polar_longitudinal_frequency_cm-1": 510, "lines": [{"frequency_cm-1": 100, "symmetry": "E (⊥ c)", "relative_intensity": 0, "raman_active": true, "kinetic_energy": "Se 81%, Mg 18%"}, {"frequency_cm-1": 137, "symmetry": "B2 (∥ c)", "relative_intensity": 2, "raman_active": true, "kinetic_energy": "Se 75%, Mg 20%"}, {"frequency_cm-1": 141, "symmetry": "B1", "relative_intensity": null, "raman_active": true, "kinetic_energy": "Se 72%, Mg 24%"}, {"frequency_cm-1": 148, "symmetry": "E (⊥ c)", "relative_intensity": 2, "raman_active": true, "kinetic_energy": "Se 91%"}, {"frequency_cm-1": 173, "symmetry": "A2", "relative_intensity": null, "raman_active": false, "kinetic_energy": "Se 100%"}, {"frequency_cm-1": 178, "symmetry": "A1", "relative_intensity": null, "raman_active": true, "kinetic_energy": "Se 100%"}, {"frequency_cm-1": 196, "symmetry": "A2", "relative_intensity": null, "raman_active": false, "kinetic_energy": "Se 100%"}, {"frequency_cm-1": 263, "symmetry": "B2 (∥ c)", "relative_intensity": 25, "raman_active": true, "kinetic_energy": "Mg 67%, Se 33%"}, {"frequency_cm-1": 282, "symmetry": "B1", "relative_intensity": null, "raman_active": true, "kinetic_energy": "Mg 71%, Se 27%"}, {"frequency_cm-1": 289, "symmetry": "E (⊥ c)", "relative_intensity": 17, "raman_active": true, "kinetic_energy": "Mg 81%, Se 19%"}, {"frequency_cm-1": 292, "symmetry": "E (⊥ c)", "relative_intensity": 69, "raman_active": true, "kinetic_energy": "Mg 82%, Se 18%"}, {"frequency_cm-1": 418, "symmetry": "E (⊥ c)", "relative_intensity": 59, "raman_active": true, "kinetic_energy": "Be 93%", "motion": "stretches Be–Se"}, {"frequency_cm-1": 422, "symmetry": "B2 (∥ c)", "relative_intensity": 100, "raman_active": true, "kinetic_energy": "Be 90%", "motion": "stretches Be–Se"}, {"frequency_cm-1": 471, "symmetry": "E (⊥ c)", "relative_intensity": 92, "raman_active": true, "kinetic_energy": "Be 96%", "motion": "stretches Be–Se"}, {"frequency_cm-1": 498, "symmetry": "B1", "relative_intensity": null, "raman_active": true, "kinetic_energy": "Be 94%", "motion": "stretches Be–Se"}]}, "ground_state": {"method": "r²SCAN", "program": "dft", "energy_above_hull_meV_per_atom": 44, "magnetic_order": "none"}, "notes_on_the_results": {"notes": ["The second strongest line, at 471 cm⁻¹, is 92% as strong as the strongest, so a small error could make them change places.", "The Born charges, as means over directions and each element's atoms, are 1.94 for Mg, 1.75 for Be and −1.85 for Se."]}, "run_times": {"this_property": ["r²SCAN DFPT Γ-point phonons, permittivity and Born charges with their ground state (8 atoms, 75 k-points, further k-points of its own for the field's response): 20 s on 16 vCPUs (AMD EPYC)."]}}